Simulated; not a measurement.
{"formula": "Ta3Br7", "space_group": "Cmce", "property": "effective masses", "method": {"name": "r²SCAN+rVV10 without spin–orbit coupling or phonons, as the bare bands' conductivity masses, averaged over each edge's carriers at 300 K", "program": "The DFT code and BoltzTraP2 26.3.1"}, "notes": ["The layers lie in the ac plane.", "A carrier's mass is the harmonic mean over directions.", "The distance to the next band is the least at one k-point, among the states within 0.1 eV of the edge.", "Spin–orbit coupling on its heavy atoms can change the masses markedly.", "Coordinates of k are in the reciprocal axes of the conventional cell.", "The remaining notes are on the crystal's structure and ground state.", "The gap of a halide in r²SCAN+rVV10 is typically 25 to 35% too narrow, by our tests."], "caution": "Some of these results are doubtful; see the notes after them.", "values": {"electron_mass_mₑ": 7.4, "electron_masses_by_direction_mₑ": {"along a": 6.4, "along b": 7.4, "along c": 8.8}, "electron_mass_within_layers_mₑ": 7.4, "electron_density_of_states_mass_mₑ": 9.2, "effective_density_of_conduction_states_at_300_K_per_cm3": 7e+20, "conduction_bottom_at": "near k = (0.55, 0, 0)", "distance_to_the_next_conduction_band_eV": 0.0, "hole_mass_mₑ": 9.5, "hole_masses_by_direction_mₑ": {"along b": 7.6, "along a": 9.3, "along c": 13}, "hole_mass_within_layers_mₑ": 11, "hole_density_of_states_mass_mₑ": 9.8, "effective_density_of_valence_states_at_300_K_per_cm3": 7.7e+20, "valence_top_at": "Γ", "distance_to_the_next_valence_band_eV": 0.0}, "structure": {"cell": {"a": 14.099, "b": 13.248, "c": 11.591}, "sites": [["Ta", "8f", 0, 0.1251, 0.0885], ["Ta", "16g", 0.1046, 0.0581, 0.8923], ["Br", "8d", 0.2558, 0, 0], ["Br", "8e", 0.25, 0.3572, 0.25], ["Br", "8f", 0, 0.1419, 0.7308], ["Br", "16g", 0.1247, 0.0948, 0.2472], ["Br", "16g", 0.1253, 0.2362, 0.9868]], "relaxed_in": "r²SCAN+rVV10", "starting_structure": "a measured one from the Crystallography Open Database"}, "ground_state": {"method": "r²SCAN+rVV10", "program": "dft", "energy_above_hull_meV_per_atom": 0, "magnetic_order": "none"}, "notes_on_the_results": {"on_the_method": {"known_error": "We have no test on bands as narrow as its electrons' and holes', whose masses depend strongly on the functional, and whose real carriers often hop as small polarons."}}, "run_times": {"this_property": ["r²SCAN+rVV10 single point with band energies, 6 runs (40 atoms, 8 k-points): from 11 s (bands at 6 k-points) to 2.3 min (bands at 320 k-points) on 16 vCPUs (AMD EPYC), summing to 7.0 min.", "BoltzTraP2, band interpolation and Boltzmann transport (40 atoms, 14 bands, 258 irreducible k-points): 8 s on 4 vCPUs (AMD EPYC).", "Together these used 1.9 vCPU-hours."]}}